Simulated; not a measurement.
{"formula": "Ba3BPS7", "space_group": "Pnma", "property": "lattice thermal conductivity", "of": {"temperature_K": 600}, "method": {"name": "the phonons' Boltzmann equation with three-phonon, four-phonon and isotope scattering, and wave-like tunnelling between branches, on forces from r²SCAN+rVV10", "program": "The DFT code, phono3py 4.13 and FourPhonon 1.3, with our own scripts for the force constants", "known_error": "In our tests near 300 K, some in PBEsol, crystals that were too anharmonic for this method or had imaginary modes came out at 0.3 to 4 times the measured value."}, "notes": ["An element's sites are numbered in the order in which the structure lists them.", "Wavevectors q are in the reciprocal axes of the conventional cell.", "The remaining notes are on the crystal's structure and ground state.", "The gap in r²SCAN+rVV10 is typically 20 to 30% too narrow, by our tests."], "caution": "Some of these results are doubtful; see the notes after them.", "structure": {"cell": {"a": 8.809, "b": 6.583, "c": 21.145}, "sites": [["Ba", "4c", 0.0054, 0.25, 0.1016], ["Ba", "4c", 0.4125, 0.25, 0.7753], ["Ba", "4c", 0.4891, 0.25, 0.076], ["B", "4c", 0.2599, 0.25, 0.2259], ["P", "4c", 0.2401, 0.25, 0.9433], ["S", "4c", 0.0939, 0.25, 0.8685], ["S", "4c", 0.2067, 0.25, 0.3094], ["S", "4c", 0.4655, 0.25, 0.9189], ["S", "8d", 0.213, 0.5023, 0.998], ["S", "8d", 0.2215, 0.5152, 0.6814]], "relaxed_in": "r²SCAN+rVV10", "starting_structure": "a measured one from the Crystallography Open Database"}, "values": {"conductivity_W_per_m_K": null}, "ground_state": {"method": "r²SCAN+rVV10", "program": "dft", "energy_above_hull_meV_per_atom": 0, "magnetic_order": "none"}, "notes_on_the_results": {"notes": ["The conductivity isn't settled, since at 600 K the calculated widths of its phonons are on average 9.4% of their frequencies, and we trust this perturbation theory only up to 8%. Without four-phonon scattering, whose calculated rates are unsure once they are so high, the mean width would be 6.0%. The fitted force constants give no imaginary phonon.", "The solution itself came to 0.44 W/(m K), as a mean over directions. That and the figures below may be far off, and count as no values. In our tests, crystals that were too anharmonic mostly came out at 0.4 to 0.9 times their measured conductivities, but CuI at 4 times. The force constants were fitted to the forces in 36 randomly displaced supercells, with Born charges found by perturbation theory with r²SCAN.", "By direction, the solution came to 0.40 W/(m K) along a, 0.49 along b and 0.45 along c.", "The heat capacity is 1.55 MJ/(m³ K). In displacements as large as classical thermal motion's, the cubic forces are 24% of the harmonic ones. The strongest bonds set that figure, which says little of a loosely held atom. Over all the modes, most of which carry little heat, the phonons' widths are on average 9.4% of their frequencies, and would be 6.0% without four-phonon scattering. Four-phonon collisions make 22% of the scattering of those that carry the heat.", "Half of the heat is carried by phonons below 32 cm⁻¹, and nine tenths below 108, in a spectrum that reaches 867 and whose widest gap runs from 588 to 820. Half is carried by free paths of over 6.1 nm, in modes that hold 0.42% of the heat capacity. Half is carried by phonons that are faster than 2.0 km/s, and half by those that live longer than 2.7 ps. These medians follow whichever modes still carry the heat, so more scattering can raise them.", "By frequency, in steps of 25 cm⁻¹ from zero, the shares of the heat are 30, 46, 8, 5, 2, 2, 2, 0 and 0%, with 5% above 225. By branch, counted from the lowest at each wavevector, the first 6 carry 13, 18, 13, 8, 19 and 1%, and the other 138 together 27%.", "These are the 8 modes with the largest shares of the heat on this mesh of 105 wavevectors, each with its number of equivalent wavevectors, its frequency, speed and lifetime, and their joint share: branch 5 at q = (0, 0, 1/3), ×2, 23 cm⁻¹, 4.0 km/s, 12 ps, 7.8%; branch 3 at q = (1/5, 0, 0), ×2, 30 cm⁻¹, 3.8 km/s, 7.9 ps, 7.3%; branch 2 at q = (1/5, 0, 1/3), ×4, 18 cm⁻¹, 2.0 km/s, 10 ps, 4.1%; branch 5 at q = (0, 1/7, 1/3), ×4, 36 cm⁻¹, 3.8 km/s, 2.6 ps, 3.5%; branch 5 at q = (1/5, 0, 1/3), ×4, 36 cm⁻¹, 3.5 km/s, 2.8 ps, 3.5%; branch 2 at q = (0, 0, 1/3), ×2, 11 cm⁻¹, 2.1 km/s, 18 ps, 3.2%; branch 4 at q = (0, 1/7, 0), ×2, 32 cm⁻¹, 4.0 km/s, 3.0 ps, 2.9%; branch 1 at q = (1/5, 1/7, 1/3), ×8, 23 cm⁻¹, 1.9 km/s, 4.2 ps, 2.7%. The modes nearest Γ also stand for the longer waves that the mesh misses, so their shares, and those of the lowest frequencies, depend on the mesh. The four-phonon rates are sampled at random, so the lifetime and share of a mode that is scattered mostly that way can be far off.", "It would be 19% higher without four-phonon scattering, 1% higher with one isotope of each element, and the same by relaxation times. Tunnelling between modes gives 50% of it, or 0.22 W/(m K), which is left out of the shares of the heat above. Our own correction for the longest sound waves, which phono3py's mesh samples poorly, gives 9% of the conductivity. In grains of 100 nm, whose walls scatter every phonon, it is 0.42 W/(m K), or 95% as much. That includes 0.22 W/(m K) of tunnelling, which was calculated again with the walls' scattering added to the modes' widths. Of the heat in those grains, tunnelling aside, half is carried below 35 cm⁻¹ and nine tenths below 124, and the lowest three branches carry 43%. With tunnelling, the conductivity within such a grain is 0.37 W/(m K) along a, 0.47 along b and 0.41 along c. Tunnelling isn't calculated again for the mean values without four-phonon scattering and with one isotope of each element, but is held at 0.22 W/(m K).", "By the fitted force constants, the lowest optical mode at Γ is 26 cm⁻¹, moving the atoms mostly along a, with 58% of its kinetic energy on Ba (29% on Ba1 and 27% on Ba3) and 36% on S (12% on S4); and the lowest mode of the waves that double the cell, at q = (0, 0, 1/2), is 15 cm⁻¹, moving the atoms mostly along a, with 61% of its kinetic energy on Ba (22% on Ba1 and 22% on Ba3) and 34% on S. Under 40 cm⁻¹ the fit can be off by tens of cm⁻¹, and can hide a weak instability. A mode can be low because its atoms are heavy, so these shares needn't show which atom is held most loosely.", "At 600 K its phonons are strongly damped. Heat then also shifts their frequencies, which is left out, and can change the value by a third or more.", "A separate calculation of its harmonic spectrum, by frozen waves, found no imaginary mode at its own wavevectors."]}, "run_times": {"this_property": ["Drawing of randomly displaced supercells: 3 s on 4 vCPUs (AMD EPYC).", "r²SCAN+rVV10 single point, 40 runs: from 21 s (144 atoms, 2 k-points) to 2.0 min (144 atoms, 12 k-points) on 16 vCPUs, summing to 31 min.", "r²SCAN DFPT permittivity and Born charges with their ground state (48 atoms, 12 k-points, further k-points of its own for the field's response): 2.6 min on 16 vCPUs (AMD EPYC).", "phono3py and FourPhonon, phonon Boltzmann transport with three-phonon scattering and randomly sampled four-phonon processes, after a fit of force constants to given forces (48 atoms, 105 three-phonon q-points): 12 min on 16 vCPUs (Intel Xeon).", "Together these used 12 vCPU-hours."]}}